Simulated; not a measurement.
{"series": "Crystals of M(bipy)(C6H9O2)3 (bipy is c1ccnc(c1)-c1ccccn1; C6H9O2 is CCC(=O)C=C(C)[O-])", "what_changes": "the metal M, or the crystal's form", "about": "These values are gathered from the members' own records, and the series may have further members that aren't given here. A pair of members is compared in the methods that have both. The methods disagree on it if two put it in opposite orders, each by more than any stated margin, and it's otherwise too close to tell if one is within that margin. Signs are counted likewise. A percentage is null where the mean size is within the margin. Agreement between methods doesn't show that they're right.", "quantities": [{"quantity": "the static energy of sublimation, in kJ/mol", "methods_and_checks": ["Plane-wave PAW DFT in VASP 6.6.1, at 520 eV, without spin–orbit coupling. rev-vdW-DF2 relaxed the crystal, with its cell and in its starting symmetry unless a mode at Γ proved clearly unstable, and the free molecule. r²SCAN-D4, r²SCAN+rVV10 and, in all but the dearest crystals, PBE0-D4 are single points on those structures. The compound is taken to stay this crystal and to evaporate whole: melting, other crystal forms, the loss of a ligand and decomposition weren't calculated, so a value doesn't show that it can be sublimed. In a check against measurements, rev-vdW-DF2 met our marks for enthalpies and temperatures, but missed our mark for changes between like compounds. They're mostly halides, carbonyls, cyclopentadienyls and β-diketonates, with no amide or alkoxide. Some vibrations, single points and gases' shapes were redone after its first scores. On 69 measured crystals the enthalpy's mean error was 13% in rev-vdW-DF2, 13% in r²SCAN-D4, 19% in r²SCAN+rVV10 and 11% in PBE0-D4, with biases of +8%, +3%, +17% and +3%. Part of that is the measurements', as two of one compound differ by 13% on average, in the 39 that have several. In rev-vdW-DF2 the change between 92 like pairs was off by 14 kJ/mol (81% of its mean size), with the right sign in 40 of the 53 changes of 10 kJ/mol or more. On 29, the kelvins at which a measured pressure is reached were off by 8%, 12%, 8% and 12%, in that order of methods, and the pressures by a mean 1.0, 1.6, 1.0 and 1.7 powers of ten. For the 16 metal-organics, hypothetical packings included, log10 of the calculated pressure over the measured one averaged +1.2, +1.9, +0.1 and +2.4, and 9 M(acac)3's entropies of sublimation were 12 to 20% too high, which r²SCAN+rVV10's high enthalpies offset. Hypothetical packings were off by 24% in 25 enthalpies and 15% in 6 temperatures, in rev-vdW-DF2. The worst temperature, ZrBr4's, was off by -44%."], "members": [{"member": "Y(bipy)(C6H9O2)3 in P2_1/c, hypothetical, packed as its analogue in COD 7029660", "rev-vdW-DF2": 213.5, "r²SCAN-D4": 199.9, "r²SCAN+rVV10": 225.2, "PBE0-D4": 193.2}, {"member": "Gd(bipy)(C6H9O2)3 in P2_1/c, hypothetical, packed as its analogue in COD 7029660", "rev-vdW-DF2": 215.1, "r²SCAN-D4": 201.8, "r²SCAN+rVV10": 226.6, "PBE0-D4": 195.7}, {"member": "Er(bipy)(C6H9O2)3 in P2_1/c, COD 7029660", "rev-vdW-DF2": 212.7, "r²SCAN-D4": 198.3, "r²SCAN+rVV10": 224.3, "PBE0-D4": 191.7}, {"member": "Lu(bipy)(C6H9O2)3 in P2_1/c, hypothetical, packed as its analogue in COD 7029660", "rev-vdW-DF2": 210.5, "r²SCAN-D4": 195.9, "r²SCAN+rVV10": 222.2, "PBE0-D4": 189.3}], "agreement": {"margin": 2.0, "all methods": {"on_each_member's_sign": {"agree": 4, "disagree": 0}, "on_each_pair's_order": {"agree": 4, "disagree": 0, "too_close_to_tell": 2}}, "r²SCAN-D4 against rev-vdW-DF2": {"on_each_member's_sign": {"agree": 4, "disagree": 0}, "on_each_pair's_order": {"agree": 4, "disagree": 0, "too_close_to_tell": 2}, "mean_difference": -14.0, "mean_absolute_difference_as_percent_of_the_mean_size": 6.6, "mean_absolute_difference_in_changes_between_members_as_percent_of_their_mean_size": 32.2}, "r²SCAN+rVV10 against rev-vdW-DF2": {"on_each_member's_sign": {"agree": 4, "disagree": 0}, "on_each_pair's_order": {"agree": 4, "disagree": 0, "too_close_to_tell": 2}, "mean_difference": 11.6, "mean_absolute_difference_as_percent_of_the_mean_size": 5.5, "mean_absolute_difference_in_changes_between_members_as_percent_of_their_mean_size": 4.8}, "PBE0-D4 against rev-vdW-DF2": {"on_each_member's_sign": {"agree": 4, "disagree": 0}, "on_each_pair's_order": {"agree": 4, "disagree": 0, "too_close_to_tell": 2}, "mean_difference": -20.5, "mean_absolute_difference_as_percent_of_the_mean_size": 9.6, "mean_absolute_difference_in_changes_between_members_as_percent_of_their_mean_size": 41.8}}}]}